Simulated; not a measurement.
{"material": "amorphous Si₆₄Al₂₇Ti₉ oxide", "nominal_atomic_percent": {"Al": 9.42, "O": 65.1, "Si": 22.34, "Ti": 3.14}, "how_its_cells_were_made": "The learned potential PET-MAD-S 1.6 cooled 6 melts of about 102 atoms (starting temperature 4100 to 4400 K) at 90 to 97 K/ps, with its pressure corrected to DFT's, to 45% of their starting temperature, and then to 300 K in a few ps. VASP, in r²SCAN+rVV10 without spin, then relaxed each glass's atoms and volume at 0 K. Springs kept the hot anions from pairing. So fast a quench leaves more disorder than a real glass has, and the composition may really crystallise or unmix.", "cell": "Number 6 of 6. One cell's values scatter about the glass's.", "atoms_in_the_cell": {"Al": 10, "O": 67, "Si": 23, "Ti": 3}, "structure": {"method": "A learned potential's quench, last relaxed in r²SCAN+rVV10 by our DFT code.", "cubic_cell_side_angstrom": 11.467, "positions_angstrom": {"Al": [[10.76, 10.53, 10.44], [6.63, 2.98, 7.45], [2.86, 9.28, 2.51], [8.03, 9.4, 0.79], [2.94, 6.54, 9.98], [8.38, 3.0, 4.59], [8.74, 10.36, 6.05], [2.82, 3.37, 8.6], [11.01, 7.3, 9.52], [0.09, 1.63, 8.52]], "O": [[9.64, 11.31, 7.17], [7.99, 10.47, 2.22], [9.0, 7.07, 8.83], [7.34, 11.38, 5.92], [10.55, 0.64, 9.61], [1.46, 0.91, 7.79], [9.71, 9.41, 4.94], [10.38, 7.89, 6.89], [3.26, 1.81, 4.98], [1.07, 10.34, 10.63], [0.26, 4.27, 11.23], [4.27, 5.42, 2.39], [1.64, 5.4, 2.03], [8.72, 4.48, 8.57], [9.47, 10.48, 0.17], [1.0, 3.09, 8.97], [3.95, 10.04, 1.44], [8.88, 5.58, 11.03], [6.69, 9.69, 11.2], [7.88, 1.76, 1.31], [1.9, 9.79, 8.06], [5.38, 9.2, 6.03], [1.0, 1.79, 3.85], [8.36, 6.39, 6.21], [1.58, 7.71, 9.62], [4.71, 3.95, 4.62], [2.93, 7.62, 2.57], [10.98, 3.24, 2.36], [10.15, 2.42, 7.81], [7.9, 8.87, 7.0], [11.31, 5.65, 9.0], [1.22, 10.87, 5.67], [7.09, 1.89, 4.17], [8.43, 7.77, 1.06], [5.82, 3.34, 2.24], [10.23, 4.67, 6.27], [7.46, 1.87, 8.47], [10.69, 7.42, 11.2], [10.99, 9.11, 9.21], [10.2, 5.88, 1.78], [6.15, 7.07, 7.33], [5.87, 9.37, 8.66], [3.94, 2.35, 9.37], [3.2, 6.5, 0.19], [3.22, 9.59, 4.51], [10.31, 6.76, 4.54], [0.79, 8.39, 5.13], [4.26, 6.47, 8.9], [5.55, 2.04, 6.26], [10.46, 0.66, 2.49], [8.6, 4.67, 4.15], [3.61, 11.06, 6.7], [5.79, 2.34, 11.26], [2.96, 0.55, 2.65], [5.17, 11.42, 4.6], [1.29, 9.88, 3.01], [5.76, 4.44, 7.75], [8.07, 3.27, 6.39], [6.74, 5.94, 9.6], [7.95, 10.82, 9.27], [5.43, 0.16, 9.79], [9.89, 2.17, 4.53], [2.32, 4.91, 9.53], [3.6, 0.88, 0.07], [3.16, 3.09, 2.71], [3.29, 3.52, 6.95], [5.49, 0.75, 1.84]], "Si": [[2.56, 1.82, 3.52], [6.28, 2.08, 1.33], [6.35, 0.9, 5.16], [6.47, 10.4, 9.8], [3.02, 6.26, 1.76], [8.31, 5.69, 9.56], [4.02, 0.17, 1.47], [6.21, 8.66, 7.28], [4.14, 2.92, 5.74], [2.03, 11.08, 7.08], [4.69, 1.45, 10.45], [4.52, 3.97, 2.98], [8.86, 7.51, 7.24], [5.65, 5.92, 8.39], [10.68, 8.16, 5.28], [0.72, 4.54, 9.73], [9.39, 3.73, 7.29], [9.38, 5.59, 5.17], [4.36, 10.33, 5.47], [10.94, 1.96, 3.35], [1.5, 9.73, 4.58], [1.2, 9.3, 9.41], [9.52, 6.72, 0.59]], "Ti": [[8.85, 0.72, 8.51], [0.08, 4.72, 1.53], [8.97, 0.28, 1.57]]}}, "density": {"method": "The volume that VASP's r²SCAN+rVV10 gave after the learned potential's quench.", "known_error": "It was 4% from the measured density (root mean square) in 45 oxide glasses and dense films.", "g_per_cm3": 2.35}, "thermal_conductivity": {"method": "Calculated by the harmonic theory of Allen and Feldman, in r²SCAN+rVV10 without spin, by our plane-wave PAW DFT code. That relaxed the cell's atoms again at its volume, to 0.003 eV/Å, and found its force constants by perturbation theory, at 500 eV and Γ. They were interpolated to 4×4×4 wavevectors, with the long-ranged forces of the Born charges. A mode's diffusivity sums its couplings to the others by the heat flux, and we gave that sum's delta function a Gaussian's standard deviation of 1.4 meV, which is four spacings of the lower half of the modes. The modes have Bose–Einstein statistics, and the structure is frozen at every temperature. Anharmonicity, the long free paths of sound waves, any electrons' heat and a film's interfaces are left out.", "known_error": "It usually reads low, and it failed its check on films. For about 55 bulk oxide glasses at room temperature, it gave a median 0.8 of the measured value, and 0.65 to 1.1 for eight in ten. About a quarter of those were measured as diffusivities, which we multiplied by our own heat capacities. For 19 oxide and nitride films the median was 0.8 too, but that range was 0.5 to 1.6, and it predicted the changes between one laboratory's films no better than assuming none. In–Zn and In–Ga–Zn oxides read 0.45 to 0.75, and no oxide of Hf or Zr could be checked. Other temperatures are nearly unchecked, and the cold values can be much lower still, as Si₃N₄'s was at 100 K.", "at_300_k_w_per_m_k": 0.764, "along_x_y_and_z_at_300_k_w_per_m_k": [0.805, 0.895, 0.593], "by_temperature_w_per_m_k": {"100 K": 0.382, "150 K": 0.529, "200 K": 0.632, "250 K": 0.707, "300 K": 0.764, "400 K": 0.843, "500 K": 0.894, "600 K": 0.926}}, "dielectric_response": {"method": "Perturbation theory in r²SCAN+rVV10 by our DFT code, on a shifted 2×2×2 mesh, with the ions' part from the harmonic modes at Γ. One soft mode can dominate that part in a cell.", "known_error": "These weren't themselves checked against measurements. In 356 oxide cells both constants were a median 2% above those of a method in VASP, whose static constant erred by about 25% against measured oxides. That one was 1.6 to 1.8 times too high for five of nine films with much La or Zr, and only 0.4 to 0.6 of the four highest measured constants, those of Nb₂O₅, SrTa₂O₆, LaLuO₃ and a bismuth borate.", "electronic_dielectric_constant": 2.32, "static_dielectric_constant": 4.65, "mean_born_charges_e": {"Al": 2.69, "O": -1.64, "Si": 3.17, "Ti": 3.44}}, "run_times": ["r²SCAN+rVV10 relaxation, perturbation theory with a field and Allen–Feldman sums in our DFT code (103 atoms): 483 s on 16 vCPUs (AMD EPYC)."]}